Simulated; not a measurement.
{"molecule": "ZnEt2(NMe3)", "what": "The cross section and rate for the ionisation of diethyl(trimethylamine)zinc by electrons, with its polarisability, in the gas", "formula": "C7H19NZn", "ligands": {"Et": "ethyl", "NMe3": "trimethylamine"}, "about": "Each species is calculated as one molecule in vacuum, in its lowest form found. Molecules are chosen to fill series, and some have never been made.", "series": ["The ions of Zn(NMe3)X2, in the gas", "The ions of ZnEt2L (L neutral), in the gas"], "method": {"structure": "The lowest form found of the neutral, a singlet, from starts that the learned potential OrbMol-v2 proposed. It was relaxed in ωB97X-D3(BJ), in PySCF.", "cross_section": "The binary-encounter-Bethe (BEB) model of Kim and Rudd (Phys. Rev. A 50, 3954), a formula with no fitted constant, on the binding and kinetic energies of Hartree–Fock orbitals from PySCF 2.15.1. Those are in def2-TZVP. The level with the largest share (100%) of the orbital that ωB97X-D3(BJ)'s ion lacks is moved to ωB97M-V's vertical ionisation energy, as is any that lies above that, and the others keep Hartree–Fock's energies, which are often too deep. The rates depend strongly on those levels, so they're rougher than the peak. It's the total over all the ions that a collision gives, but leaves out excitation followed by autoionisation. Orbitals of like energies are listed together. Atoms beyond Ne have that basis uncontracted, and SBKJC core potentials, after Huo and Kim (Chem. Phys. Lett. 319, 576). Ionisation from those cores is left out.", "on_G₀W₀'s_levels": "The same sum, on ωB97X-D3(BJ)'s orbitals in that basis, with their binding energies from PySCF's G₀W₀ (density-fitted, by analytic continuation), and with no level moved. Each estimates a band of the photoelectron spectrum, without spin–orbit coupling, though beyond about 20 eV a real band often breaks up into satellites. Levels that DFT puts deeper than 40 eV only keep DFT's energies, and are marked so. A level's make-up is Löwdin's, in the free atoms' orbitals.", "dipole_and_polarisability": "ωB97M-V without its VV10 term, in PySCF, with all electrons in x2c-TZVPPall and diffuse functions. The polarisability is the electronic part alone, from the dipole in small static fields."}, "checks_against_measurements": ["On 13 measured peak cross sections of main-group molecules (etchants, CO2 and halides of Si, Ga, Ge and Sn), BEB on Hartree–Fock's levels is off by a mean of 1.54 Å² (20.6%), and it misses the limits that were set beforehand (20% in values, 50% in their differences, and 85% of those with the right sign). Its mean signed error is -9.8%, and its largest is 3.71 Å². Its differences between related molecules are 38% off, and 10 of the 11 that are clearly not zero have the right sign. On those 13, BEB on G₀W₀'s levels is off by 22.7%, and misses the limits too. On 7 more (alcohols, oxides of nitrogen and C2H2), which are too few to judge, the two are off by 12.5% and 20.6%, or 16.1% and 19.5% with a rough value for SiMe4.", "The rates, and the cross sections away from the peak, aren't checked.", "On 240 measured photoelectron bands up to 20 eV, of 50 small closed-shell molecules with no metal (matched in order), G₀W₀ is off by a mean of 0.24 eV (1.6%) and at most 1.0 eV, which passes the limit of 3% that was set beforehand. On 58 measured first bands of closed shells, many with heavy atoms, G₀W₀ is off by a mean of 0.15 eV (1.3%) and at most 0.5 eV, which passes the limit of 3% that was set beforehand. Radicals' aren't checked.", "On 16 measured polarisabilities (of hydrides, halides, three metallocenes and OsO4), ωB97M-V is off by a mean of 0.31 Å³ (3.6%), which passes the limit of 6% that was set beforehand, as do its trends. It had no case like this one, so this counts as unchecked."], "vertical_ionisation_energy_eV": {"ωB97M-V": 7.88, "PBE0-D3(BJ)": 7.56, "r²SCAN-D4": 7.43, "B2GP-PLYP-D3(BJ)": 7.74}, "Hartree–Fock_orbitals_[binding_eV,kinetic_eV,electrons]": [[8.5, 33.9, 2, "moved to the ionisation energy"], [9.5, 43.7, 2], [11.7, 37.3, 2], [12.2, 30.1, 2], [12.3, 27.0, 2], [12.8, 33.6, 4], [14.4, 34.5, 4], [14.6, 29.9, 4], [14.8, 26.8, 2], [15.1, 28.4, 2], [15.2, 24.5, 2], [15.5, 28.2, 4], [17.8, 33.0, 4], [18.3, 51.8, 2], [19.6, 239.2, 2], [20.1, 291.0, 8], [21.4, 34.1, 2], [21.9, 67.5, 2], [22.7, 41.7, 2], [26.5, 36.0, 8], [34.3, 46.4, 2], [104.6, 151.2, 6], [156.8, 79.2, 2], [305.2, 436.0, 14], [424.3, 601.9, 2]], "BEB_cross_section_Å²": {"8 eV": 0.0246, "10 eV": 0.537, "12 eV": 1.24, "15 eV": 3.26, "20 eV": 8.46, "30 eV": 16.4, "50 eV": 23.2, "70 eV": 24.7, "100 eV": 24.3, "200 eV": 19.6, "500 eV": 11.8, "1000 eV": 7.28}, "its_peak": {"eV": 76, "Å²": 24.8}, "BEB_rate_coefficient_for_Maxwellian_electrons_m³_per_s": {"kT = 2 eV": {"value": 7.7e-16, "with_the_methods'_highest_and_lowest_ionisation_energies": [7.7e-16, 9.5e-16]}, "kT = 3 eV": {"value": 5.3e-15, "with_the_methods'_highest_and_lowest_ionisation_energies": [5.3e-15, 5.9e-15]}, "kT = 5 eV": {"value": 3.2e-14, "with_the_methods'_highest_and_lowest_ionisation_energies": [3.2e-14, 3.4e-14]}, "kT = 10 eV": {"value": 1.7e-13, "with_the_methods'_highest_and_lowest_ionisation_energies": [1.7e-13, 1.7e-13]}}, "on_G₀W₀'s_levels": {"G₀W₀_levels_[binding_eV,kinetic_eV,electrons,make-up]": [[8.0, 36.5, 2, "79% C 2p"], [8.8, 55.9, 2, "35% C 2p, 29% N 2p"], [10.8, 36.9, 2, "30% N 2p, 28% C 2p"], [11.5, 36.1, 2, "49% C 2p, 48% H 1s"], [11.7, 27.7, 2, "51% C 2p, 48% H 1s"], [11.9, 40.5, 2, "75% C 2p, 20% H 1s"], [12.0, 36.3, 2, "73% C 2p, 20% H 1s"], [13.5, 35.7, 2, "51% C 2p, 30% H 1s"], [13.5, 40.4, 4, "56% C 2p, 30% H 1s"], [13.8, 42.4, 2, "61% C 2p, 27% H 1s"], [13.9, 30.6, 2, "57% C 2p, 40% H 1s"], [14.0, 60.5, 2, "55% C 2p, 29% H 1s"], [14.3, 32.0, 2, "61% C 2p, 31% H 1s"], [14.6, 38.0, 2, "57% C 2p, 34% H 1s"], [14.7, 33.1, 2, "59% C 2p, 34% H 1s"], [15.2, 263.1, 8, "86% Zn 3d"], [15.3, 286.6, 2, "94% Zn 3d"], [16.6, 36.8, 4, "49% C 2p, 22% H 1s"], [17.0, 41.6, 2, "45% C 2p, 24% N 2p"], [19.1, 34.0, 2, "39% C 2s, 38% H 1s"], [19.3, 40.4, 2, "37% C 2s, 34% H 1s"], [20.4, 39.7, 2, "36% H 1s, 23% C 2s"], [23.0, 35.6, 4, "60% C 2s, 30% H 1s"], [23.5, 37.8, 4, "47% C 2s, 30% H 1s"], [29.4, 47.2, 2, "43% N 2s, 26% C 2s"], [89.0, 150.5, 6, "100% Zn 3p", "DFT's"], [136.2, 78.8, 2, "99% Zn 3s", "DFT's"], [279.3, 435.5, 14, "99% C 1s", "DFT's"], [393.2, 601.4, 2, "100% N 1s", "DFT's"]], "BEB_cross_section_Å²": {"10 eV": 0.56, "12 eV": 1.41, "15 eV": 4.05, "20 eV": 9.82, "30 eV": 18.4, "50 eV": 25.6, "70 eV": 27.2, "100 eV": 26.7, "200 eV": 21.7, "500 eV": 13.2, "1000 eV": 8.13}, "its_peak": {"eV": 76, "Å²": 27.3}, "BEB_rate_coefficient_for_Maxwellian_electrons_m³_per_s": {"kT = 2 eV": 8.7e-16, "kT = 3 eV": 6.1e-15, "kT = 5 eV": 3.7e-14, "kT = 10 eV": 1.9e-13}, "agreement": "Its first level, at 8.03 eV, is 2% above ωB97M-V's vertical ionisation energy. Its peak is 10% above that on Hartree–Fock's levels, and its rate at kT = 3 eV is 15% above theirs."}, "in_ωB97M-V": {"dipole_moment_D": 4.03, "mean_polarisability_Å³": 18.8}, "atoms_in_ωB97X-D3(BJ)_Å": "Zn 0.000 0.000 0.000; C 1.852 -1.275 -1.949; C 1.481 0.075 -1.316; H 2.680 -1.199 -2.678; H 2.163 -2.011 -1.188; H 0.997 -1.722 -2.483; H 1.218 0.795 -2.114; H 2.377 0.509 -0.829; C -1.569 -2.389 0.829; C -1.438 -0.874 1.049; H -2.379 -2.845 1.428; H -1.777 -2.630 -0.227; H -0.638 -2.921 1.092; H -1.274 -0.674 2.126; H -2.403 -0.385 0.816; C -1.344 2.499 1.314; N -0.006 2.131 0.848; C 0.480 3.087 -0.148; C 0.927 2.034 1.972; H -1.348 3.500 1.788; H -1.699 1.756 2.041; H -2.041 2.508 0.464; H 1.472 2.779 -0.503; H -0.204 3.100 -1.010; H 0.545 4.111 0.269; H 0.563 1.282 2.688; H 1.915 1.717 1.604; H 1.039 3.001 2.500", "run_times": ["ωB97X-D3(BJ) relaxations of a neutral species, with its vibrations, and its single points in four functionals and with spin–orbit coupling, and its ions at that structure, its Hartree–Fock orbitals and its dipole in small fields, in PySCF (28 atoms): 894 s on 16 vCPUs (AMD EPYC).", "ωB97X-D3(BJ) single points of a neutral and its cation, with the neutral's Hartree–Fock orbitals and G0W0 levels, in PySCF (28 atoms): 210 s on 16 vCPUs (Intel Xeon)."]}